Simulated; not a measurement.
{"formula": "SbTeSe3", "space_group": "P2_1/m", "property": "surface energy and work function", "of": {"face": "(1 1 0)", "termination": "half a plane of Sb, with Te at 0.45 Å beneath it as cut"}, "method": {"name": "r²SCAN+rVV10 on a slab", "program": "dft", "known_error": "In our r²SCAN tests, work functions were 0.2 eV too low on average and up to 0.7 (37 faces of 16 crystals), and five elements' mean surface energies within 21% of measurement; compounds' are untested."}, "notes": ["The surface stress is rough: in our test on one face of a metal, it went from 0.8 to 1.9 N/m with the mesh and the thickness.", "Layers, chains or molecules can stay where the learned potential left them, with forces under the limit, so the outer atoms' moves are unsure.", "The cut leaves half of one plane on each side, and a face that ends in a whole plane can have very different values.", "The slab is bare and stoichiometric. A learned potential (PET-OMat) chose its cut and starting positions, from which r²SCAN+rVV10 relaxed it, with its middle held. A reconstruction may have been missed, and no other thickness was tried.", "The values leave out spin–orbit coupling."], "caution": "Some of these results are doubtful; see the notes after them.", "structure": {"cell": {"a": 6.328, "b": 4.156, "c": 11.437, "beta": 97.55}, "sites": [["Sb", "2e", 0.257, 0.25, 0.0108], ["Te", "2e", 0.3717, 0.25, 0.3581], ["Se", "2e", 0.5635, 0.25, 0.834], ["Se", "2e", 0.7341, 0.25, 0.4579], ["Se", "2e", 0.9243, 0.25, 0.1348]], "relaxed_in": "r²SCAN+rVV10", "starting_structure": "a calculated one from the Alexandria database", "slab": {"atoms": 40, "thickness_A": 13.9, "surface_cell": {"a": 7.57, "b": 11.44, "gamma": 96.3}}}, "values": {"surface_energy_J_per_m2": null, "work_function_eV": 4.87, "tensile_surface_stress_averaged_over_directions_N_per_m": 0.1, "outer_atoms_move_out_from_slab_middle_A": {"Sb": -0.3}}, "ground_state": {"method": "r²SCAN+rVV10", "program": "dft", "energy_above_hull_meV_per_atom": 109, "magnetic_order": "none"}, "notes_on_the_results": {"notes": ["Relaxed in a learned potential, the crystal would itself distort in this face's cell. That may have lowered the surface energy by up to 0.03 J/m², so it isn't given as a value. The slab's free planes may have distorted too, so its other values are less sure.", "Relaxing moves Se atoms by up to 2.2 Å, so the values are of a face that has rearranged, and may no longer end as it was cut.", "The cut breaks 7.0 Sb–Se (2.81 to 2.98 Å) bonds per nm², besides 4.6 Te–Se (3.09 Å) contacts, for the two new faces together.", "Another cut of this face, which the learned potential puts about as low or lower, wasn't calculated to the end or failed a check."]}, "run_times": {"this_property": ["The learned potential PET-OMat, first guess at the structure, which DFT may not use (10 atoms): 9 s on 4 vCPUs (AMD EPYC).", "The learned potential PET-OMat, screening and relaxations of candidate slabs, 3 runs (at most 112 atoms): from 3.4 min (1 face) to 5.7 min (14 faces) on 16 vCPUs, summing to 13 min.", "r²SCAN+rVV10 relaxation in a fixed cell, 4 runs (cell with vacuum): from 64 s (30 atoms, 27 k-points, 9 steps) to 3.4 min (40 atoms, 30 k-points, 11 steps) on 16 vCPUs, summing to 9.1 min.", "r²SCAN+rVV10 single point, 4 runs (cell with vacuum): from 45 s (30 atoms, 65 k-points) to 96 s (40 atoms, 40 k-points) on 16 vCPUs (AMD EPYC), summing to 4.9 min.", "r²SCAN+rVV10 single point, 4 runs: from 34 s (20 atoms, 378 k-points) to 1.7 min (40 atoms, 63 k-points, cell with vacuum) on 16 vCPUs, summing to 3.9 min.", "r²SCAN+rVV10 single point, 2 runs: 81 s (10 atoms, 780 k-points) and 2.7 min (20 atoms, 117 k-points, cell with vacuum) on 4 vCPUs (AMD EPYC).", "r²SCAN+rVV10 relaxation in a fixed cell, 2 runs (cell with vacuum, 8 steps): 66 s (20 atoms, 54 k-points) and 3.0 min (40 atoms, 30 k-points) on 16 vCPUs.", "Together these used 9.5 vCPU-hours.", "These runs were for 6 cuts of its faces together."]}}